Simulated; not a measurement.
{"material": "amorphous SiO₂/largely crystalline HfO₂ with an oxide layer of 50% Ho and 50% Lu", "family": "dipole layers between amorphous silica and largely crystalline hafnia", "design": {"dopant": "Lu", "codopant": "Ho", "share": 50}, "added_cations_1e14_per_cm2": {"Ho": 3.63, "Lu": 3.63}, "method": "Learned potentials made this structure. NEP89 quenched the two films, and PET-MAD relaxed them, and then, with every mass set to 25 u, melted the middle of the stack at 5000 K, held it at 3200 K for 4.5 ps, cooled it to 1400 K in 9 ps and then to 100 K, and relaxed it. r²SCAN in our DFT code at 500 eV (PAW, Γ point, dipole correction) then relaxed it for up to 12 steps, towards 0.12 eV/Å. Atoms tagged 0 stayed where the potentials put them, and those tagged 2 moved as one body. The undoped stacks' and crystalline oxides' values were calculated beforehand in our DFT code, with the same PAW files. A threshold shift is the vacuum step of a blank, which is the same stack with a layer of HfO₂, less this stack's. The learned potential is poor for open 4f shells, so it melted Y in place of Ho, and only the DFT relaxation tells the two apart. There Ho is trivalent, with its 4f electrons held in the core, so their levels are left out of the gap.", "check_against_measurements": "This method missed its check: for six elements, differences between mean shifts were 0.32 V off, where 0.25 was allowed and predicting no change gives 0.44. That supports a large change's direction, and not its size. The other quantities are unchecked. No measured shift was compared for Ho. No measured shift was compared for Lu.", "limits": "There is no silicon channel, gate metal or fixed charge, and the layer was put at the interface by hand. The potentials have no explicit long-range electrostatics. PET-MAD's energies favour large dipoles more than r²SCAN's do, so it probably exaggerates differences between layers. The slab's free faces can set its gap. The melt's height is fixed by an assumed volume for each oxide, which the added thickness mostly repeats.", "note": "This is one small glass. Its step scatters from glass to glass by 0.6 to 1.2 V, depending on the layer, so only the mean of many is a prediction. A state's shares are as our DFT code divides it among the atoms, and another division would give other shares.", "caution": "Some of these results are doubtful; see the notes after them.", "zero_of_the_shifts": "The blank only adds HfO₂ to HfO₂, which should shift nothing, yet its vacuum step lies 0.26 ± 0.05 V from that of the stack with no layer, for an unknown cause. So the zero of these shifts is unsure by about that much, and those from the blank were mostly more negative than the measured ones. This layer's mean shift is negative from the blank and positive from the stack with no layer, so the calculation doesn't show which way it moves a threshold.", "threshold_shift_of_all_cells_V": {"mean": -0.219, "standard_error": 0.072, "cells": 128, "mean_from_the_stack_with_no_layer": 0.046}, "r2SCAN": {"vacuum_step_hafnia_less_silica_eV": -1.059, "slab_gap_eV": 4.311, "highest_filled_state_shares": {"O": 0.93, "Si": 0.0, "Hf": 0.02, "Ho": 0.03, "Lu": 0.01}, "lowest_empty_state_shares": {"O": 0.39, "Si": 0.0, "Hf": 0.61, "Ho": 0.0, "Lu": 0.0}, "threshold_shift_V": 0.292, "largest_force_left_eV_per_angstrom": 0.084, "dopants": {"Ho": {"effective_coordination_number": 5.61, "oxygen_bond_angstrom": 2.253, "share_of_its_oxygens_on_Si": 0.26, "share_of_its_oxygens_on_Hf": 0.68}, "Lu": {"effective_coordination_number": 5.56, "oxygen_bond_angstrom": 2.234, "share_of_its_oxygens_on_Si": 0.3, "share_of_its_oxygens_on_Hf": 0.7}}, "Si_O_Si_bridges": 44, "oxygens_on_one_Si": 8, "O_O_bonds": 0}, "structure_from_the_learned_potentials": {"cell_angstrom": [10.5, 10.5, 29.0], "elements": "O Si Si O O Si Si O O Si O O O O O O Si Si O O O O O Si O O O O O Si O O Si Si Si O O O O O Si O Si O O Si O Si O O O O O O Si Si Si O Si O Si O O O O O Si Si Si O O O O O Hf O O O O O Hf O Hf O Hf O O O O Hf O O O O O Hf O Hf Hf O Hf O O Hf Hf O O O O Hf O O Hf O O Hf Hf O Hf Hf O Hf Hf O O O Hf O O O O Hf O Hf O O Hf Hf O O O O O O O O O Ho O Lu Lu Ho Lu O Ho O Ho O Lu O O O O O", "tags": "10001001011011011111001100001111101001110010110010011001110010110010011122221221212122121122222112222121121211221221121211111121211221122211111111111111111111111111", "positions_angstrom": [[1.23, 5.069, 9.712], [0.858, 0.258, 6.535], [0.683, 7.931, 6.187], [0.767, 7.976, 7.817], [6.118, 3.272, 11.945], [5.648, 7.048, 6.441], [1.409, 3.101, 6.6], [4.688, 7.054, 13.291], [6.904, 7.275, 5.389], [2.215, 2.979, 12.579], [10.002, 9.869, 12.439], [8.52, 2.298, 8.062], [3.68, 2.302, 12.519], [5.475, 0.628, 11.6], [2.857, 6.079, 7.906], [1.232, 2.294, 13.66], [3.318, 7.79, 13.825], [5.252, 1.985, 12.485], [8.875, 7.744, 11.371], [2.067, 8.94, 10.024], [10.346, 3.455, 6.342], [1.143, 9.414, 5.653], [2.436, 4.523, 13.124], [9.255, 9.363, 11.104], [4.306, 6.373, 5.785], [8.108, 4.556, 6.841], [7.948, 8.412, 7.474], [8.141, 2.042, 5.589], [7.946, 10.309, 11.045], [7.638, 2.605, 9.375], [8.132, 5.152, 11.795], [3.321, 6.708, 10.43], [5.636, 7.866, 12.234], [8.178, 8.204, 5.853], [6.497, 0.18, 10.448], [1.36, 10.481, 8.057], [1.685, 6.778, 5.659], [1.569, 2.782, 11.064], [6.2, 9.442, 9.439], [5.694, 9.866, 18.348], [8.206, 0.493, 6.143], [6.148, 6.028, 7.59], [7.731, 3.588, 12.031], [6.993, 0.261, 7.238], [2.679, 6.655, 14.785], [3.023, 8.16, 11.064], [1.627, 2.932, 8.187], [8.802, 3.104, 6.666], [10.024, 9.442, 9.698], [5.395, 8.51, 7.171], [6.852, 3.969, 9.092], [8.448, 2.772, 10.781], [2.324, 8.01, 12.525], [9.749, 0.4, 6.657], [2.838, 5.842, 6.312], [1.877, 3.542, 9.67], [7.925, 6.464, 10.853], [6.406, 6.946, 11.146], [6.639, 9.308, 7.906], [1.596, 1.596, 5.967], [2.379, 5.084, 14.667], [2.412, 4.269, 6.027], [4.512, 8.742, 11.389], [6.541, 1.47, 9.507], [9.667, 7.594, 5.663], [8.064, 9.692, 5.148], [2.77, 5.621, 9.429], [0.899, 9.18, 8.908], [7.376, 5.182, 8.158], [8.181, 6.117, 9.273], [8.196, 2.98, 13.455], [3.43, 4.128, 9.666], [4.519, 6.371, 22.041], [4.189, 8.12, 23.852], [3.04, 9.871, 23.426], [6.998, 4.621, 23.805], [5.777, 4.663, 20.265], [9.442, 8.124, 23.849], [7.04, 9.874, 21.846], [8.763, 7.62, 17.068], [0.377, 1.121, 22.319], [0.88, 4.845, 15.295], [5.633, 4.62, 22.327], [0.425, 6.403, 18.147], [3.043, 2.87, 23.423], [1.746, 4.626, 23.802], [8.63, 10.095, 18.656], [7.046, 6.365, 21.844], [0.737, 2.864, 17.929], [7.044, 9.738, 19.77], [4.516, 2.871, 22.033], [4.515, 9.873, 22.041], [9.768, 6.374, 22.036], [1.744, 1.121, 23.792], [9.441, 4.626, 23.852], [2.024, 9.836, 19.61], [3.115, 8.08, 19.784], [8.296, 6.371, 23.429], [5.632, 1.123, 22.33], [9.439, 1.117, 23.847], [8.295, 2.872, 23.434], [3.166, 1.3, 16.417], [1.791, 2.875, 21.839], [1.874, 2.76, 19.737], [4.628, 8.054, 18.153], [7.047, 2.871, 21.848], [0.689, 1.081, 20.183], [9.767, 2.875, 22.044], [0.625, 8.166, 20.17], [10.231, 6.422, 16.007], [9.761, 9.871, 22.031], [7.0, 8.12, 23.798], [9.735, 4.306, 18.539], [1.791, 9.868, 21.839], [1.796, 6.37, 21.839], [6.851, 2.999, 19.703], [6.985, 6.328, 19.812], [4.186, 1.125, 23.852], [6.928, 2.613, 15.36], [3.043, 6.37, 23.427], [2.976, 4.417, 19.2], [4.563, 0.991, 17.803], [2.037, 6.325, 19.469], [8.549, 2.604, 18.688], [0.598, 4.547, 20.146], [8.168, 10.232, 14.762], [0.382, 4.625, 22.325], [3.28, 9.589, 17.757], [1.748, 8.123, 23.796], [8.746, 6.504, 14.655], [3.542, 9.178, 14.61], [8.295, 9.87, 23.428], [6.997, 1.125, 23.807], [9.756, 8.334, 18.614], [5.758, 8.06, 20.128], [4.188, 4.617, 23.846], [0.381, 8.124, 22.321], [5.629, 8.122, 22.327], [0.381, 8.226, 15.336], [3.164, 1.195, 19.402], [6.077, 1.1, 16.388], [6.247, 1.122, 20.215], [8.278, 7.915, 19.895], [5.679, 8.157, 16.27], [5.792, 1.574, 13.948], [0.504, 0.781, 15.71], [6.668, 8.678, 13.172], [9.706, 1.091, 17.545], [3.274, 6.548, 17.797], [5.995, 9.882, 14.956], [4.429, 4.675, 17.52], [9.028, 8.493, 13.909], [1.92, 9.72, 16.052], [5.361, 2.843, 18.308], [7.088, 6.382, 16.124], [8.274, 4.825, 19.769], [9.642, 1.269, 13.986], [0.701, 9.739, 18.025], [1.662, 2.613, 15.87], [6.178, 4.344, 15.941], [8.785, 2.212, 15.87], [3.267, 4.182, 15.694], [8.943, 5.04, 16.926], [5.94, 6.26, 18.085]]}, "structure_after_r2SCAN": {"cell_angstrom": [10.5, 10.5, 29.0], "elements": "O Si Si O O Si Si O O Si O O O O O O Si Si O O O O O Si O O O O O Si O O Si Si Si O O O O O Si O Si O O Si O Si O O O O O O Si Si Si O Si O Si O O O O O Si Si Si O O O O O Hf O O O O O Hf O Hf O Hf O O O O Hf O O O O O Hf O Hf Hf O Hf O O Hf Hf O O O O Hf O O Hf O O Hf Hf O Hf Hf O Hf Hf O O O Hf O O O O Hf O Hf O O Hf Hf O O O O O O O O O Ho O Lu Lu Ho Lu O Ho O Ho O Lu O O O O O", "tags": "10001001011011011111001100001111101001110010110010011001110010110010011122221221212122121122222112222121121211221221121211111121211221122211111111111111111111111111", "positions_angstrom": [[1.254, 5.016, 9.741], [0.858, 0.258, 6.535], [0.683, 7.931, 6.187], [0.767, 7.976, 7.817], [6.052, 3.131, 11.976], [5.648, 7.048, 6.441], [1.409, 3.101, 6.6], [4.62, 6.793, 13.17], [6.904, 7.275, 5.389], [2.127, 2.735, 12.518], [9.959, 9.666, 12.486], [8.52, 2.298, 8.062], [3.609, 2.09, 12.509], [5.423, 0.524, 11.521], [2.857, 6.079, 7.906], [1.118, 2.016, 13.553], [3.256, 7.498, 13.755], [5.19, 1.82, 12.472], [8.819, 7.629, 11.366], [2.062, 8.913, 10.022], [10.346, 3.455, 6.342], [1.143, 9.414, 5.653], [2.309, 4.284, 13.032], [9.227, 9.245, 11.116], [4.306, 6.373, 5.785], [8.108, 4.556, 6.841], [7.948, 8.412, 7.474], [8.141, 2.042, 5.589], [7.946, 10.24, 11.082], [7.627, 2.595, 9.371], [8.034, 5.04, 11.807], [3.346, 6.666, 10.384], [5.566, 7.682, 12.172], [8.178, 8.204, 5.853], [6.518, 0.131, 10.436], [1.36, 10.481, 8.057], [1.685, 6.778, 5.659], [1.56, 2.615, 10.973], [6.224, 9.39, 9.44], [5.552, 9.423, 18.201], [8.206, 0.493, 6.143], [6.148, 6.028, 7.59], [7.668, 3.459, 12.06], [6.993, 0.261, 7.238], [2.614, 6.348, 14.695], [2.986, 8.084, 11.048], [1.627, 2.932, 8.187], [8.802, 3.104, 6.666], [10.022, 9.387, 9.724], [5.395, 8.51, 7.171], [6.852, 3.969, 9.092], [8.418, 2.712, 10.787], [2.258, 7.815, 12.478], [9.749, 0.4, 6.657], [2.838, 5.842, 6.312], [1.898, 3.491, 9.67], [7.875, 6.346, 10.845], [6.342, 6.826, 11.036], [6.639, 9.308, 7.906], [1.596, 1.596, 5.967], [2.279, 4.781, 14.59], [2.412, 4.269, 6.027], [4.466, 8.653, 11.416], [6.567, 1.425, 9.5], [9.667, 7.594, 5.663], [8.064, 9.692, 5.148], [2.784, 5.567, 9.414], [0.899, 9.18, 8.908], [7.376, 5.182, 8.158], [8.214, 6.069, 9.268], [8.145, 2.772, 13.444], [3.447, 4.078, 9.644], [4.35, 5.909, 21.895], [4.02, 7.658, 23.706], [2.872, 9.408, 23.28], [6.829, 4.159, 23.66], [5.621, 4.227, 20.118], [9.274, 7.661, 23.703], [6.872, 9.412, 21.7], [8.586, 7.202, 16.949], [0.208, 0.659, 22.174], [0.788, 4.516, 15.214], [5.465, 4.158, 22.182], [0.249, 5.965, 18.009], [2.875, 2.408, 23.278], [1.577, 4.164, 23.656], [8.48, 9.674, 18.534], [6.878, 5.903, 21.698], [0.575, 2.439, 17.796], [6.89, 9.295, 19.627], [4.348, 2.409, 21.887], [4.346, 9.411, 21.896], [9.599, 5.912, 21.89], [1.576, 0.659, 23.646], [9.273, 4.164, 23.707], [1.865, 9.399, 19.482], [2.946, 7.64, 19.663], [8.128, 5.909, 23.283], [5.463, 0.661, 22.185], [9.271, 0.654, 23.702], [8.126, 2.41, 23.288], [3.031, 0.941, 16.373], [1.622, 2.413, 21.694], [1.703, 2.322, 19.603], [4.47, 7.623, 18.038], [6.878, 2.409, 21.702], [0.505, 0.631, 20.023], [9.598, 2.413, 21.898], [0.46, 7.713, 20.026], [10.047, 6.026, 15.878], [9.592, 9.409, 21.885], [6.832, 7.658, 23.652], [9.561, 3.879, 18.378], [1.622, 9.406, 21.693], [1.627, 5.908, 21.694], [6.704, 2.558, 19.575], [6.825, 5.887, 19.671], [4.017, 0.663, 23.706], [6.846, 2.28, 15.337], [2.875, 5.908, 23.281], [2.798, 3.968, 19.067], [4.428, 0.578, 17.744], [1.859, 5.884, 19.332], [8.4, 2.16, 18.561], [0.417, 4.095, 20.004], [8.098, 9.914, 14.759], [0.213, 4.163, 22.179], [3.13, 9.176, 17.659], [1.579, 7.661, 23.65], [8.589, 6.191, 14.523], [3.481, 8.863, 14.578], [8.126, 9.408, 23.282], [6.829, 0.663, 23.661], [9.589, 7.913, 18.488], [5.59, 7.615, 19.984], [4.019, 4.154, 23.701], [0.212, 7.662, 22.175], [5.461, 7.66, 22.182], [0.236, 7.844, 15.243], [3.004, 0.754, 19.323], [5.96, 0.754, 16.336], [6.07, 0.671, 20.061], [8.113, 7.477, 19.757], [5.549, 7.75, 16.148], [5.738, 1.311, 13.898], [0.397, 0.428, 15.582], [6.607, 8.439, 13.135], [9.584, 0.666, 17.441], [3.118, 6.111, 17.686], [5.92, 9.542, 14.948], [4.309, 4.265, 17.422], [8.954, 8.21, 13.87], [1.775, 9.344, 15.954], [5.192, 2.43, 18.223], [6.931, 6.012, 15.984], [8.112, 4.39, 19.61], [9.536, 0.986, 13.937], [0.545, 9.311, 17.884], [1.547, 2.262, 15.782], [6.04, 3.981, 15.882], [8.705, 1.852, 15.817], [3.167, 3.83, 15.566], [8.768, 4.627, 16.763], [5.793, 5.856, 17.944]]}, "notes_on_the_results": {"known_limit": "Where our DFT code holds a lanthanide's 4f shell in the core, it uses pslibrary's PAW files with an added f projector. That projector was set by agreement with VASP, so a repeat in VASP isn't wholly independent. "}, "run_times": ["melt and quench of 2 cells with the learned potential PET-MAD, 64 runs (164 atoms): 3,390 to 8,119 s each on 4 vCPUs (AMD EPYC).", "r²SCAN relaxation in our DFT code, 128 runs (164 atoms): 139 to 1,400 s each on 16 vCPUs (AMD EPYC, Intel Xeon).", "HSE06 single point in our DFT code, 4 runs (164 atoms): 642 to 1,086 s each on 16 vCPUs (AMD EPYC, Intel Xeon)."]}